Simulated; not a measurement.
{"formula": "Pu3I7Cl", "space_group": "P3m1", "property": "Bader charges", "method": {"name": "r²SCAN+rVV10, with Bader's analysis of the density", "program": "our DFT code", "known_error": "In our tests on over 100 crystals, our DFT code's and VASP's mean charges of an element differed by 0.01 e in the median, and by about 0.3 e at most, in perchlorates, where our DFT code's match a calculation with all the electrons."}, "notes": ["A Bader charge is not an oxidation state: in a salt it's usually smaller, and in an alloy it also counts how the atoms share the space.", "Our own script averages the atoms' charges, and gives any maximum of the density on a bond between two like atoms of a non-metal or metalloid to those atoms.", "Electrons between the atoms, as in an electride, count as an atom's unless the density has a maximum there.", "The values leave out spin–orbit coupling.", "The remaining notes are on the crystal's structure and ground state.", "A partly filled 5f shell has several states in r²SCAN, and a calculation can end in one that is up to 0.1 eV per atom above the lowest, with another gap and another ranking of the magnetic orders. In our tests, r²SCAN's volumes for metals with moments on plutonium ran from 6% too small to 10% too large. In our tests, r²SCAN put plutonium's dihalides, Pu₂Cl₅ and Pu₂Br₅ 50 to 150 meV per atom below mixtures of the metal and the trihalide. That is doubtful, since a study of the phase diagram of Pu and PuCl₃ found no lower chloride (Los Alamos report LADC-5728).", "The ground state's moments on plutonium are the spins alone, without the orbital moments that spin–orbit coupling brings. The real moments on plutonium, and their order, may be quite different, and in many such metals they vanish.", "Without a U, r²SCAN+rVV10 can turn an insulating oxide or halide with moments into a metal.", "r²SCAN+rVV10 can give a metal moments that are too large, or that the real one lacks, and can choose the wrong order."], "caution": "The crystal's structure or ground state is in some doubt; see the notes after the results.", "structure": {"cell": {"a": 8.882, "c": 6.834}, "sites": [["Pu", "3d", 0.1701, 0.8299, 0], ["I", "1a", 0, 0, 0.2658], ["I", "3d", 0.4992, 0.5008, 0.2651], ["I", "3d", 0.8317, 0.1683, 0.7491], ["Cl", "1b", "1/3", "2/3", 0.8048]], "relaxed_in": "r²SCAN+rVV10", "starting_structure": "a calculated one from the Alexandria database"}, "values": {"mean_charges_e": {"Pu": 1.69, "I": -0.62, "Cl": -0.74}, "mean_basin_volumes_Å3": {"Pu": 23.4, "I": 51.2, "Cl": 33.9}}, "ground_state": {"method": "r²SCAN+rVV10", "program": "our DFT code", "energy_above_hull_meV_per_atom": 36, "magnetic_order": "ferromagnetic", "kind_of_order_is_decided_in_this_method": false}, "notes_on_the_results": {"notes": ["The remaining notes are on the crystal's structure and ground state.", "The magnetic order is undecided, since an order that lay near or below parallel spins in rougher runs has no final run on this structure.", "A distortion to a lower symmetry strains the crystal by up to 0.3% and shifts atoms by up to 0.03 Å, which is averaged out in the structure that is given.", "The ground state's Fermi level lies less than 0.1 eV above a gap of about 0.5 eV, with 1 electron between them for every 11 atoms. DFT can miss strong correlation in the 5f bands of plutonium, so the real states at the Fermi level may be quite different."]}, "run_times": {"this_property": ["Our DFT code, r²SCAN+rVV10 single point with Bader charges, with its SCF unconverged (22 atoms, 126 k-points, spin-polarised): 53 min on 16 vCPUs (Intel Xeon).", "Our DFT code, r²SCAN+rVV10 single point with Bader charges (22 atoms, 126 k-points, spin-polarised): 83 min on 32 vCPUs (Intel Xeon).", "Together these used 58 vCPU-hours."]}}